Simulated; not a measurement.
{"formula": "Tl2HgPuCl6", "space_group": "R3", "property": "band gap", "method": {"name": "HSE06, without phonons or spin–orbit coupling", "program": "dft", "known_error": "We have no test on such magnets, and in our tests on four magnetic dioxides of actinides HSE06 missed the measured gap by 0.3 eV on average."}, "notes": ["Spin–orbit coupling, which is left out, splits a partly filled f shell, and may change this gap markedly.", "Coordinates of k are in the reciprocal axes of the conventional cell.", "The remaining notes are on the crystal's structure and ground state.", "A partly filled 5f shell has several states in r²SCAN, and a calculation can end in one that is up to 0.1 eV per atom above the lowest, with another gap and another ranking of the magnetic orders.", "r²SCAN puts the filled 5f levels of plutonium too high and the empty ones too low, so the real gap may be much wider than r²SCAN's, as it was by 1.5 to 2 eV in our tests of three dioxides.", "r²SCAN+rVV10 can choose the wrong magnetic order, or give one to a crystal that really has none."], "caution": "The crystal's structure or ground state is in some doubt; see the notes after the results.", "structure": {"cell": {"a": 7.19, "c": 23.315}, "sites": [["Tl", "3a", 0, 0, 0], ["Tl", "3a", 0, 0, 0.4614], ["Hg", "3a", 0, 0, 0.147], ["Pu", "3a", 0, 0, 0.6325], ["Cl", "9b", 0.0934, 0.7684, 0.5658], ["Cl", "9b", 0.1045, 0.3421, 0.366]], "relaxed_in": "r²SCAN+rVV10", "starting_structure": "a calculated one from the Alexandria database"}, "values": {"band_gap_eV": 1.7, "gap_type": "direct", "valence_top_at": "Γ", "conduction_bottom_at": "Γ", "least_direct_gap_eV": 1.7, "band_gap_with_spin_orbit_eV": null}, "ground_state": {"method": "r²SCAN+rVV10", "program": "dft", "energy_above_hull_meV_per_atom": 165, "band_gap_eV": 0.89, "band_gap_with_spin_orbit_eV": 1.04, "magnetic_order": "ferromagnetic", "kind_of_order_is_decided_in_this_method": false}, "notes_on_the_results": {"notes": ["Both edges belong to the majority spin.", "The conduction bands are as low at a point near k = (0.2, 0.2, 0), to within 0.01 eV.", "HSE06 with spin–orbit coupling isn't set up here for magnets. The change that the coupling makes in r²SCAN+rVV10 would leave a gap of 1.85 eV, but what it does to this partly filled shell there needn't hold in HSE06.", "The remaining notes are on the crystal's structure and ground state.", "The crystal's relaxation moved far from the starting structure.", "The ground state's moments on plutonium are the spins alone, without the orbital moments that spin–orbit coupling brings. The real moments on plutonium, and their order, may be quite different, or they may vanish.", "The magnetic order is undecided, since the lowest states are too close to rank with confidence. The spins lie 7.2 Å or more apart and hardly couple, so they would be paramagnetic at all but the lowest temperatures."]}, "run_times": {"this_property": ["HSE06 single point with band energies, 2 runs (10 atoms, 25 k-points, bands at 6 k-points, spin-polarised): 4.2 to 6.8 min each on 16 vCPUs.", "PBEsol+U single point, 2 runs (10 atoms, 2×2×2 k-mesh, spin-polarised): 14 to 17 s each on 4 vCPUs (Intel Xeon).", "PBEsol+U search for the lowest filling of the orbitals (10 atoms, 2×2×2 k-mesh, spin-polarised, light settings): 3.5 min on 4 vCPUs (Intel Xeon).", "Together these used 3.2 vCPU-hours."]}}